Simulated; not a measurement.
{"compound": "Ga2(tBu)4(C2H4N)2", "formula": "C20H44Ga2N2", "g_per_mol": 452.0, "ligands_with_charges_guessed_from_their_bond_lengths": {"tBu": "C[C-](C)C, bound by 1 C", "C2H4N": "[CH-]=NC, bound by 1 C and 1 N to 2 metal atoms"}, "crystal": "The start is a measured structure (at 100 K, Hellmann et al., 2010, doi:10.1039/c0cc01830a; COD 7112799). As it's used here, it's in P2_1/c and is made of molecules, with 2 C20H44Ga2N2 in a primitive cell.", "method": "Plane-wave PAW DFT in VASP 6.6.1, at 520 eV, without spin–orbit coupling. rev-vdW-DF2 relaxed the crystal, with its cell and in its starting symmetry unless a mode at Γ proved clearly unstable, and the free molecule. r²SCAN-D4, r²SCAN+rVV10 and, in all but the dearest crystals, PBE0-D4 are single points on those structures. The compound is taken to stay this crystal and to evaporate whole: melting, other crystal forms, the loss of a ligand and decomposition weren't calculated, so a value doesn't show that it can be sublimed. Each molecule is in a cube that keeps it over 9 Å from its images, with a dipole correction. The crystal's k-mesh is 2×2×2 for its energies, in a primitive cell of 8.7×11.7×12.3 Å, and repeats over at least 10.5 Å for its relaxation. PBE0's exact exchange is cut off at 7 Å in both phases. No other size of molecule was tried in the vapour. Its vibrations weren't calculated, so it has no vapour pressure, and the crystal's stability is untested.", "known_errors": ["In a check against measurements, rev-vdW-DF2 met our marks for enthalpies and temperatures, but missed our mark for changes between like compounds. They're mostly halides, carbonyls, cyclopentadienyls and β-diketonates, with no amide or alkoxide. Some vibrations, single points and gases' shapes were redone after its first scores.", "On 69 measured crystals the enthalpy's mean error was 13% in rev-vdW-DF2, 13% in r²SCAN-D4, 19% in r²SCAN+rVV10 and 11% in PBE0-D4, with biases of +8%, +3%, +17% and +3%. Part of that is the measurements', as two of one compound differ by 13% on average, in the 39 that have several. In rev-vdW-DF2 the change between 92 like pairs was off by 14 kJ/mol (81% of its mean size), with the right sign in 40 of the 53 changes of 10 kJ/mol or more.", "On 29, the kelvins at which a measured pressure is reached were off by 8%, 12%, 8% and 12%, in that order of methods, and the pressures by a mean 1.0, 1.6, 1.0 and 1.7 powers of ten. For the 16 metal-organics, hypothetical packings included, log10 of the calculated pressure over the measured one averaged +1.2, +1.9, +0.1 and +2.4, and 9 M(acac)3's entropies of sublimation were 12 to 20% too high, which r²SCAN+rVV10's high enthalpies offset.", "Hypothetical packings were off by 24% in 25 enthalpies and 15% in 6 temperatures, in rev-vdW-DF2. The worst temperature, ZrBr4's, was off by -44%.", "A second DFT program, our DFT code, repeated 44 early crystals' static energies on the same structures. It differed by a mean 1.5% in r²SCAN+rVV10, but was always lower in rev-vdW-DF2: by 4 to 7% for compounds with carbon, and by up to 18% for halides.", "In small crystals, 680 eV (six tested) or finer grids (five) moved the static energies by 0.6% at most. Another 3 Å on the least vacuum and the mesh's least repeat (eleven) moved them by up to 0.3%, or 2% in SbI3. A larger cell for the vibrations moved six crystals' entropies by up to 1.6%, and their lowest optical modes by up to 7%, but in 39 whose first cell had forces of over 0.04 eV/Å it moved the entropy by up to 6%, and in 17 of those a low mode by 10 to 58%. ", "For a random 30 early molecules of over 35 atoms, a longer search of the gas's shapes, from another seed, gained at most 0.6 kJ/mol (0.3% of the static energy). "], "spin": {"net_unpaired_electrons": "0", "about": "No other spin of the crystal's own molecule was calculated. The monomer's spin was chosen separately."}, "sublimation": [{"change": "Ga2(tBu)4(C2H4N)2, crystal → Ga2(tBu)4(C2H4N)2, gas", "static_energy_kJ_per_mol": {"rev-vdW-DF2": 132.9, "r²SCAN-D4": 121.8, "r²SCAN+rVV10": 138.9, "PBE0-D4": 113.2, "range": "25.7 kJ/mol, 20% of their mean size"}, "enthalpy_at_298_K_kJ_per_mol_guessed_as_2RT_less": {"rev-vdW-DF2": 128.0, "r²SCAN-D4": 116.8, "r²SCAN+rVV10": 133.9, "PBE0-D4": 108.3, "range": "25.6 kJ/mol, 21% of their mean size"}}, {"change": "1/2 Ga2(tBu)4(C2H4N)2, crystal → GaC10H22N (the monomer), gas", "static_energy_kJ_per_mol": {"rev-vdW-DF2": 184.5, "r²SCAN-D4": 185.2, "r²SCAN+rVV10": 195.9, "PBE0-D4": 182.3, "range": "13.6 kJ/mol, 7% of their mean size"}, "enthalpy_at_298_K_kJ_per_mol_guessed_as_2RT_less": {"rev-vdW-DF2": 179.5, "r²SCAN-D4": 180.2, "r²SCAN+rVV10": 190.9, "PBE0-D4": 177.3, "range": "13.6 kJ/mol, 7% of their mean size"}}], "parts_of_the_first_static_energy_kJ_per_mol": {"parting_the_rigid_molecules_in_rev-vdW-DF2": 134.8, "their_relaxing_in_the_gas_in_rev-vdW-DF2": -1.9, "the_D4_term_of_r²SCAN-D4": 83.4, "the_D4_term_of_PBE0-D4": 127.8}, "in_rev-vdW-DF2": {"mean_bonds_Å": {"measured": {"Ga–C": 2.022, "Ga–N": 2.034}, "relaxed_crystal": {"Ga–C": 2.031, "Ga–N": 2.053}, "gas": {"Ga–C": 2.031, "Ga–N": 2.053}}, "crystal": {"density_g_per_cm3": 1.26, "short_contacts_between_molecules_Å": {"H···H": 2.21, "C···H": 3.02, "C···C": 3.66}, "space_group": "P2_1/c", "hall_symbol": "-P 2ybc", "cell_Å_and_degrees": [8.729, 12.257, 11.71, 90.0, 108.0, 90.0], "fractional_sites": "Ga 0.8478 0.0481 0.3529; N 0.8576 0.8992 0.4352; C 0.0389 0.1285 0.4638; C 0.7323 0.8219 0.3714; C 0.6458 0.1165 0.4956; C 0.6611 0.2460 0.3360; C 0.4888 0.0797 0.2815; C 0.7322 0.9968 0.0907; C 0.9576 0.1301 0.1611; C 0.0102 0.9327 0.2034; C 0.6470 0.1252 0.3656; C 0.8865 0.0238 0.1924; H 0.0568 0.2130 0.4351; H 0.7473 0.7426 0.4182; H 0.7376 0.8098 0.2795; H 0.6129 0.8557 0.3642; H 0.5409 0.1616 0.5071; H 0.7553 0.1522 0.5588; H 0.6371 0.0313 0.5236; H 0.6598 0.2584 0.2423; H 0.7719 0.2839 0.3952; H 0.5587 0.2931 0.3486; H 0.4711 0.9924 0.2965; H 0.4797 0.0897 0.1861; H 0.3849 0.1235 0.2963; H 0.7600 0.9839 0.0052; H 0.6432 0.0634 0.0746; H 0.6726 0.9219 0.1081; H 0.0734 0.1506 0.2290; H 0.8755 0.2001 0.1532; H 0.9818 0.1218 0.0738; H 0.9675 0.8531 0.2256; H 0.1254 0.9509 0.2729; H 0.0371 0.9228 0.1173"}, "gas": {"Ga2(tBu)4(C2H4N)2": {"search": "The learned potential OrbMol-v2 relaxed 32 shaken starts, with any groups turned, and no other isomer tried. DFT relaxed the shape that it has in the crystal's start, and the potential's lowest. They ended within 0.3 kJ/mol.", "ligand_atoms_at_bonding_distance": "Ga has 3 C and 1 N (×2)", "dipole_D": 0.0, "structure_Å": "Ga -1.417 -1.266 -0.178; Ga 1.417 1.266 0.178; N -1.583 0.774 -0.022; N 1.583 -0.774 0.022; C 0.583 -1.579 -0.119; C -0.583 1.579 0.119; C -2.952 1.302 -0.028; C 2.952 -1.302 0.028; C -1.240 -1.090 -3.091; C -1.790 -3.337 -2.148; C -3.545 -1.576 -2.274; C -3.740 -2.315 1.354; C -1.534 -3.388 1.790; C -2.004 -1.121 2.703; C 1.240 1.090 3.091; C 1.790 3.337 2.148; C 3.545 1.576 2.274; C 3.740 2.315 -1.354; C 1.534 3.388 -1.790; C 2.004 1.121 -2.703; C -2.055 -1.829 -2.025; C -2.239 -2.051 1.510; C 2.055 1.829 2.025; C 2.239 2.051 -1.510; H 0.883 -2.647 -0.230; H -0.883 2.647 0.230; H -2.958 2.378 0.209; H -3.563 0.757 0.708; H -3.403 1.143 -1.019; H 2.958 -2.378 -0.209; H 3.563 -0.757 -0.708; H 3.403 -1.143 1.019; H -1.544 -1.412 -4.108; H -0.159 -1.284 -2.994; H -1.386 0.003 -3.038; H -2.372 -3.922 -1.416; H -0.725 -3.589 -2.009; H -2.079 -3.697 -3.156; H -3.792 -0.502 -2.281; H -4.188 -2.064 -1.526; H -3.835 -1.973 -3.268; H -4.152 -2.744 2.291; H -3.951 -3.033 0.546; H -4.313 -1.397 1.141; H -0.456 -3.252 1.981; H -1.641 -4.103 0.957; H -1.967 -3.869 2.691; H -2.501 -0.143 2.584; H -0.932 -0.928 2.869; H -2.404 -1.576 3.632; H 1.544 1.412 4.108; H 0.159 1.284 2.994; H 1.386 -0.003 3.038; H 2.372 3.922 1.416; H 0.725 3.589 2.009; H 2.079 3.697 3.156; H 3.792 0.502 2.281; H 4.188 2.064 1.526; H 3.835 1.973 3.268; H 4.152 2.744 -2.291; H 3.951 3.033 -0.546; H 4.313 1.397 -1.141; H 0.456 3.252 -1.981; H 1.641 4.103 -0.957; H 1.967 3.869 -2.691; H 2.501 0.143 -2.584; H 0.932 0.928 -2.869; H 2.404 1.576 -3.632"}, "GaC10H22N (the monomer)": {"search": "The learned potential OrbMol-v2 relaxed 48 shaken starts, with its groups turned and its ligands swung about the metal. DFT relaxed the shape that it has in the crystal's start, and the potential's lowest. The first ended lower, by 0.6 kJ/mol. A longer search with the potential, from another seed, then proposed a form. DFT relaxed that, which gained under 0.3 kJ/mol, if anything.", "net_unpaired_electrons": 0, "ligand_atoms_at_bonding_distance": "Ga has 3 C", "dipole_D": 1.14, "structure_Å": "Ga -0.093 -0.216 0.181; N -0.798 1.924 1.190; C -1.001 0.749 1.655; C -1.272 3.110 1.885; C 2.434 0.383 1.500; C 2.122 -1.966 0.683; C 2.612 -0.125 -0.947; C -0.804 -1.949 -2.051; C -2.681 -0.582 -1.108; C -0.907 0.518 -2.491; C 1.893 -0.482 0.359; C -1.192 -0.587 -1.464; H -1.552 0.594 2.612; H -1.805 2.858 2.823; H -0.417 3.765 2.113; H -1.945 3.677 1.222; H 3.524 0.217 1.620; H 1.954 0.143 2.462; H 2.279 1.457 1.310; H 1.760 -2.631 -0.119; H 1.629 -2.268 1.623; H 3.205 -2.164 0.808; H 2.481 0.936 -1.213; H 2.261 -0.732 -1.797; H 3.701 -0.307 -0.843; H -1.398 -2.153 -2.965; H -0.998 -2.777 -1.349; H 0.259 -1.992 -2.338; H -2.997 0.384 -0.683; H -2.936 -1.369 -0.379; H -3.293 -0.762 -2.015; H 0.152 0.543 -2.794; H -1.172 1.516 -2.106; H -1.508 0.345 -3.408"}}}, "run_times": ["r²SCAN single point on a molecule, to choose its spin, in VASP (68 atoms): 55 s on 32 vCPUs (AMD EPYC).", "rev-vdW-DF2 relaxation of a crystal and its cell in VASP (136 atoms): 582 s on 16 vCPUs (Intel Xeon).", "single points on a crystal, up to r²SCAN+rVV10, in VASP (136 atoms): 724 s on 16 vCPUs (AMD EPYC).", "single points on a crystal, up to PBE0, in VASP (136 atoms): 4,862 s on 16 vCPUs (AMD EPYC).", "rev-vdW-DF2 single point on a molecule in its crystal's shape, in VASP (68 atoms): 90 s on 32 vCPUs (AMD EPYC).", "a search of a molecule's shapes, with the learned potential OrbMol-v2, 4 runs (34 to 68 atoms): 41 to 253 s each on 8 vCPUs (AMD EPYC, Intel Xeon).", "rev-vdW-DF2 relaxation of a molecule in VASP, 2 runs (68 atoms): 551 to 706 s each on 32 vCPUs (AMD EPYC).", "single points on a molecule, up to r²SCAN+rVV10, in VASP (68 atoms): 743 s on 32 vCPUs (AMD EPYC).", "single points on a molecule, up to PBE0, in VASP (68 atoms): 294 s on 32 vCPUs (AMD EPYC).", "r²SCAN single point on a molecule, to choose its spin, in VASP (34 atoms): 63 s on 16 vCPUs (Intel Xeon).", "rev-vdW-DF2 relaxation of a molecule in VASP, 3 runs (34 atoms): 724 to 1,604 s each on 16 vCPUs (AMD EPYC).", "single points on a molecule, up to r²SCAN+rVV10, in VASP (34 atoms): 373 s on 16 vCPUs (AMD EPYC).", "single points on a molecule, up to PBE0, in VASP (34 atoms): 132 s on 16 vCPUs (AMD EPYC)."]}